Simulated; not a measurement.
{"formula": "CeCr(PO4)2", "space_group": "P-3", "property": "band gap", "method": {"name": "HSE06, without phonons or spin–orbit coupling", "program": "dft", "known_error": "In our tests on 44 magnetic insulators of 3d metals, HSE06 missed the measured gap, mostly an edge of absorption, by 0.7 eV on average, and was usually too wide."}, "notes": ["The least direct gap is taken within one spin.", "HSE06's band edges were sought on its k-mesh, at points where the ground state's bands lie at or near their edges, and where its own levels pointed to a narrower gap. So a place that symmetry doesn't fix is usually taken from those bands, and is only rough.", "Excitations within a partly filled d shell can absorb light far below this gap.", "Coordinates of k are in the reciprocal axes of the conventional cell.", "The remaining notes are on the crystal's structure and ground state.", "r²SCAN+U can choose the wrong magnetic order, or give one to a crystal that really has none."], "caution": "The crystal's structure or ground state is in some doubt; see the notes after the results.", "structure": {"cell": {"a": 4.889, "c": 6.862}, "sites": [["Ce", "1a", 0, 0, 0], ["Cr", "1b", 0, 0, 0.5], ["P", "2d", "1/3", "2/3", 0.2496], ["O", "2d", "1/3", "2/3", 0.0262], ["O", "6g", 0.0769, 0.3367, 0.3152]], "relaxed_in": "r²SCAN+U (U = 1 eV on Ce and 1 eV on Cr)", "starting_structure": "a calculated one from the Alexandria database"}, "values": {"band_gap_eV": 4.72, "gap_type": "between opposite spins", "valence_top_at": "Γ", "conduction_bottom_at": "near k = (0.33, 0.08, 0.33)", "least_direct_gap_eV": 4.78, "least_direct_gap_at": "near k = (0.19, 0.19, 0.45)", "sizes_of_the_largest_moments_within_atomic_spheres_μB": {"Cr": 2.45, "Ce": 0.97}}, "ground_state": {"method": "r²SCAN+U", "program": "dft", "energy_above_hull_meV_per_atom": 31, "band_gap_eV": 2.0, "magnetic_order": "ferrimagnetic", "kind_of_order_is_decided_in_this_method": false}, "notes_on_the_results": {"notes": ["The valence top is in the minority spin, and the conduction bottom in the other.", "The remaining notes are on the crystal's structure and ground state.", "The magnetic order is undecided, since the lowest states are too close to rank with confidence."]}, "run_times": {"this_property": ["HSE06 single point with band energies (12 atoms, 48 k-points, bands at 3 k-points, spin-polarised): 2.5 min on 16 vCPUs (Intel Xeon)."]}}